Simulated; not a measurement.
{"step": "cod* → cyclo[CCH2CH2CHCHCH2CH2CH]* + H*", "abbreviations": {"cod": "1,5-cyclooctadiene, C8H12"}, "face": "θ-CuAl₂(001)", "about": "Part of a network of reactions for the thermal atomic layer deposition of CuAl2 on itself. The slab was cut from the crystal at rev-vdW-DF2's lattice (a = 6.044, c = 4.870 Å), and is 7.1 Å thick, with its lowest 55% of atoms held and Al outermost. In rev-vdW-DF2 it had the lowest surface energy of 29 endings of 9 low-index faces that aren't polar, each in its smallest cell, at chemical potentials midway between those of the film's equilibria with its two neighbouring solids. In rev-vdW-DF2's tests of this slab with Cl, CO and an adatom, a finer k-mesh than the energies' moved an energy of adsorption by up to 0.07 eV (5.8%), a wider cell (where the site was the same) by 0.02 eV (1.8%), and more held layers by 0.10 eV (8.0%), where the percentages are of those energies' mean size. The film is taken to be this form of the crystal, though it may grow in another, or be amorphous.", "method": "Plane-wave PAW DFT in our DFT code. rev-vdW-DF2 made the structures and vibrations, from starts that learned potentials proposed, and r²SCAN+rVV10, optB88-vdW and RPBE are single points on those structures. optB88-vdW is close kin to rev-vdW-DF2, so their agreement shows little, and RPBE has no dispersion, so it binds large fragments too weakly. A star marks what is adsorbed. Each fragment is alone in its cell on a clean face, where a film that grows is crowded and rough. Energies are electronic, with no zero-point energy unless they say so. The slab is Al64Cu24, with its lowest 48 atoms held, in a cell of 1.46 nm² by 25 Å, with a dipole correction. Its k-mesh is 3×3 for structures and 3×3 for energies, which are extrapolated from a Gaussian smearing of 0.2 eV. Each energy had a search for lower electronic states. rev-vdW-DF2's also tested for a magnet, and the other methods have spin only where it found one. Wavenumbers are with the slab held still, so by the reduced mass the stretch of a bond to one of its atoms is too low, by up to about half where that atom is much the lighter. Reactants and products are each at their lowest found, and apart, from runs that aren't among those timed here. Free molecules and solids were relaxed in rev-vdW-DF2 too, in cells and meshes of their own, and each method has one cutoff for them and the slab. Atoms count as bonded within 1.22 times the sum of their covalent radii plus 0.1 Å, and hollows of different stacking aren't told apart.", "search": "The learned potential PET-MAD began 18 scans and 40 guesses with the bonds half made, and refined the lowest, which it also tried at 24 other places. Another learned potential climbed from 32 copies of the lowest tops. DFT tried 3 of the lowest paths, and a lower one may exist. Moves between sites and conformers are taken to be faster than the step. One calculator jumped between all these structures, which is the likely cause of any warning on its trajectory's energy.", "known_errors": ["Against 15 barriers of small molecules on Ru, Rh, Ir and NiAl, derived from measurements (three are those of functionals that match molecular beams, one of them RPBE), the mean absolute error was 0.41 eV (46% of the mean size) in rev-vdW-DF2, 0.50 (55%) in r²SCAN+rVV10, 0.35 (39%) in optB88-vdW and 0.16 (18%) in RPBE. On average rev-vdW-DF2 put the 7 from the gas 0.56 eV (77%) too low, the 5 splittings on the surface 0.29 eV (31%) too low and the 3 recombinations 0.28 eV (22%) too high. In rev-vdW-DF2, 29 differences between them of over 0.2 eV (0.87 on average) were 58% off, and 86% had the right sign. So rev-vdW-DF2 missed our pass mark (0.2 eV and 25%, with differences under 50% off and 85% right in sign). RPBE met it. Trends between faces are barely tested. No measured case had a halogen, a precursor or a large ligand, or was on Mo or a silicide.", "A random 162 steps were searched again on PET-MAD alone, about three times as hard and from another seed. In rev-vdW-DF2 its top was over 0.1 eV lower (about 14% of a typical barrier) in 24, and that much higher in 11. Only 10 of the lower ones were converged saddles that lead to the products, and those were at most 0.5 eV lower.", "As a test of the program alone, VASP made r²SCAN+rVV10 single points on the same structures for 1099 steps of smaller fragments without spin. Its barriers differed from our DFT code's by a mean 0.004 eV (0.6% of their mean size), and by at most 0.03."], "outcome": "The top is a saddle that was converged on DFT's forces, with a negative curvature along its mode. DFT relaxations from its two sides gave the structures before and after it. Those could stop at 0.05 eV/Å, so either may be a shelf and no true minimum.", "top_above_the_reactants_eV": {"rev-vdW-DF2": 1.35, "r²SCAN+rVV10": 1.35, "optB88-vdW": 1.39, "RPBE": 1.75, "range": "0.40 eV, 27% of their mean size (0.04 eV without RPBE)"}, "top_above_the_free_molecule_eV": {"rev-vdW-DF2": 0.06, "r²SCAN+rVV10": -0.12, "optB88-vdW": 0.02, "RPBE": 1.46, "range": "1.58 eV, 381% of their mean size (0.18 eV without RPBE)", "signs": "differ"}, "reaction_energy_eV": {"rev-vdW-DF2": 0.16, "r²SCAN+rVV10": 0.35, "optB88-vdW": 0.1, "RPBE": 0.46, "range": "0.36 eV, 135% of their mean size (0.25 eV without RPBE)", "signs": "agree"}, "rates": {"about": "By transition-state theory, at kT/h over the highest in free energy of the top and the two sides, with no tunnelling, diffusion or count of equivalent paths. Where two fragments meet, a constant is per site, and is to be multiplied by both coverages. The adsorbate's atoms vibrate harmonically on a rigid slab, with imaginary modes and those under 50 cm⁻¹ raised to that, which understates the entropy of what is loosely bound.", "°C": [200, 300, 400], "forward": {"rev-vdW-DF2_zero_point_change_to_the_top_eV": -0.19, "rev-vdW-DF2_prefactor_over_the_top_at_300_°C_per_s": "8.7e+11", "log10_rate_constant_per_s": {"rev-vdW-DF2": [-0.5, 1.7, 3.3], "r²SCAN+rVV10": [-0.5, 1.7, 3.2], "optB88-vdW": [-0.9, 1.4, 3.0], "RPBE": [-4.7, -1.8, 0.3], "range": [4.2, 3.5, 3.0], "range_without_RPBE": [0.4, 0.3, 0.3]}}, "backward": {"rev-vdW-DF2_zero_point_change_to_the_top_eV": -0.02, "rev-vdW-DF2_prefactor_over_the_top_at_300_°C_per_s": "1.6e+12", "log10_rate_constant_per_s": {"rev-vdW-DF2": [-0.2, 2.0, 3.5], "r²SCAN+rVV10": [1.7, 3.5, 4.8], "optB88-vdW": [-1.4, 1.0, 2.7], "RPBE": [-1.4, 1.0, 2.7], "range": [3.1, 2.5, 2.1], "range_without_RPBE": [3.1, 2.5, 2.1]}}, "from_the_gas": {"about": "Of an ideal gas that is trapped at every collision, and then either leaves or takes this step, on 15 sites a nm².", "collisions_per_site_and_s_at_10_Pa": [7800.0, 7100.0, 6500.0], "log10_chance_per_collision": {"rev-vdW-DF2": [-4.9, -5.0, -5.1], "r²SCAN+rVV10": [-2.9, -3.4, -3.7], "optB88-vdW": [-4.4, -4.6, -4.7], "RPBE": [-19.8, -17.3, -15.5], "range": [16.9, 13.9, 11.8], "range_without_RPBE": [2.0, 1.6, 1.4]}}}, "in_rev-vdW-DF2": {"apart": {"cod*": "C to 1 Al (×2)", "cyclo[CCH2CH2CHCHCH2CH2CH]*": "C to 2 Al; C to 1 Al", "H*": "H to 1 Al"}, "along_the_path": {"before": {"eV_against_the_top_on_the_structures_mesh": -0.95, "parting_C13–H14_Å": 1.1, "bonded": "C to 1 Al (×2)"}, "top": {"eV_against_the_top_on_the_structures_mesh": 0.0, "parting_C13–H14_Å": 1.56, "bonded": "C to 1 Al (×3); H to 2 Al"}, "after": {"eV_against_the_top_on_the_structures_mesh": -0.69, "parting_C13–H14_Å": 2.58, "bonded": "C to 1 Al (×3); H to 2 Al"}}, "at_the_top": {"bonds_to_the_slab_Å": {"C1–Al(s)": [2.03], "C3–Al(s)": [2.05], "C13–Al(s)": [2.04], "H14–Al(s)": [1.83, 2.03]}, "own_bonds_Å": {"C1–C3": 1.57, "C3–C5": 1.55, "C5–C8": 1.57, "C8–C11": 1.49, "C11–C13": 1.36, "C13–C15": 1.51, "C1–C18": 1.54, "C15–C18": 1.55}, "bader_charge_e": -2.31, "bader_charges_e": {"C1": -0.61, "C3": -0.6, "C5": 0.04, "C8": 0.04, "C11": -0.05, "C13": -0.55, "C15": 0.03, "C18": 0.05}, "work_function_eV": {"clean": 4.06, "with_it": 3.81}, "largest_move_of_a_slab_atom_Å": 0.49, "wavenumbers_cm-1": "1215i 83 93 116 168 208 224 256 261 306 314 384 489 500 527 613 673 733 783 807 822 829 840 870 936 961 987 1018 1032 1049 1076 1083 1147 1163 1175 1194 1211 1233 1260 1274 1291 1304 1313 1326 1421 1422 1431 1456 1542 2799 2853 2870 2886 2905 2916 2932 2935 2941 2943 2985", "structure_Å": "C1 0.00 0.00 2.09; H2 -0.38 0.99 2.40; C3 -1.24 -0.96 2.07; H4 -2.12 -0.29 1.98; C5 -1.53 -1.76 3.36; H6 -1.66 -1.07 4.21; H7 -2.50 -2.27 3.22; C8 -0.48 -2.85 3.80; H9 0.20 -2.42 4.55; H10 -1.02 -3.68 4.28; C11 0.30 -3.33 2.62; H12 -0.12 -4.19 2.07; C13 1.36 -2.67 2.09; H14 2.38 -3.62 1.38; C15 2.04 -1.52 2.81; H16 2.48 -1.88 3.76; H17 2.90 -1.18 2.20; C18 1.12 -0.32 3.10; H19 0.67 -0.45 4.10; H20 1.76 0.58 3.19; Al(s) 0.72 0.47 0.25; Al(s) -1.63 -1.94 0.30; Al(s) 1.51 -2.70 0.05; Al(s) 3.49 -4.64 0.03"}}, "notes": ["No barrier was sought between the gas and its adsorbed state."], "run_times": ["a search for a fragment's poses with the learned potential PET-MAD (108 atoms): 641 s on 16 vCPUs (Intel Xeon).", "a search for a step's saddles with the learned potential PET-MAD (108 atoms): 1,468 s on 16 vCPUs (AMD EPYC).", "rev-vdW-DF2 search for a saddle and its ends in our DFT code, with the learned potential PET-MAD choosing the steps (108 atoms): 966 s on 16 vCPUs (AMD EPYC).", "rev-vdW-DF2 relaxation of a slab in our DFT code (88 atoms): 45 s on 16 vCPUs (AMD EPYC).", "rev-vdW-DF2 single point on a slab in our DFT code, with a search for lower electronic states, 3 runs (88 to 108 atoms): 29 to 642 s each on 16 vCPUs (AMD EPYC, Intel Xeon).", "r²SCAN+rVV10 single point on a slab in our DFT code, with a search for lower electronic states, 2 runs (88 to 108 atoms): 112 to 153 s each on 16 vCPUs (AMD EPYC).", "optB88-vdW single point on a slab in our DFT code, with a search for lower electronic states, 2 runs (88 to 108 atoms): 32 to 126 s each on 16 vCPUs (AMD EPYC, Intel Xeon).", "RPBE single point on a slab in our DFT code, with a search for lower electronic states, 2 runs (88 to 108 atoms): 31 to 34 s each on 16 vCPUs (AMD EPYC).", "searches for saddles and their ends with a learned potential, and not DFT (108 atoms): 30 s on one shared H100.", "rev-vdW-DF2 force constants of an adsorbate by finite differences in our DFT code, 4 runs (108 atoms): 814 to 1,286 s each on 16 vCPUs (AMD EPYC, Intel Xeon)."]}